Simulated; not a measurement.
{"formula": "Zr2Ga3", "space_group": "Fdd2", "property": "shifts of the vibrations at Γ with pressure", "method": {"name": "harmonic modes at Γ, from force constants by perturbation theory in r²SCAN, in cells with 2% less and more volume, with the shape and atoms relaxed", "program": "The DFT code, with our own scripts for the modes and their slopes", "known_error": "In our only test on a metal, Sb, the slope was nearly twice the measured one, while in 14 insulators without moments, half of 62 measured slopes, all under 10 cm⁻¹ per GPa, were met within 0.4."}, "notes": ["A Grüneisen parameter is −d ln ν/d ln V, and a slope is that times the frequency over the bulk modulus, both at zero pressure and 0 K.", "In our tests, two codes' Grüneisen parameters differed by up to 0.15 for lines above 170 cm⁻¹, and mostly by up to 0.4 for those from 90 to 150, and none under 90 was compared. For a line near 90 cm⁻¹ that pressure softens fast, they were −5.9 and −4.4.", "In our tests on 20 non-magnetic metals in r²SCAN, 1.5 times the k-points along each axis changed the highest line's Grüneisen parameter by 3% or less in 18, and by 10 and 14% in the other two.", "The k-points can move a metal's low modes far: in our tests a denser mesh raised one by half in one metal, and made a large imaginary one real in another."], "caution": "Some of these results are doubtful; see the notes after them.", "structure": {"cell": {"a": 9.459, "b": 13.804, "c": 5.497}, "sites": [["Zr", "16b", 0.0714, 0.198, 0], ["Ga", "8a", 0, 0, 0.1412], ["Ga", "16b", 0.0703, 0.1169, 0.5093]], "relaxed_in": "r²SCAN", "starting_structure": "a calculated one from the Materials Project"}, "values": {"highest_mode_slope_cm-1_per_GPa": 3.6, "highest_mode_gruneisen_parameter": 1.79, "least_gruneisen_parameter_of_modes_from_50_cm-1": 1.2, "modes": [{"frequency_cm-1": 82, "symmetry": "A2", "allowed_in": "Raman", "gruneisen_parameter": 1.3, "slope_cm-1_per_GPa": 0.9, "kinetic_energy_and_motion": "Ga 68%, Zr 32%"}, {"frequency_cm-1": 87, "symmetry": "B1", "allowed_in": "Raman and infrared", "gruneisen_parameter": 1.2, "slope_cm-1_per_GPa": 0.9, "kinetic_energy_and_motion": "Ga 60%, Zr 40%"}, {"frequency_cm-1": 106, "symmetry": "A1", "allowed_in": "Raman and infrared", "gruneisen_parameter": 1.4, "slope_cm-1_per_GPa": 1.2, "kinetic_energy_and_motion": "Zr 52%, Ga 48%"}, {"frequency_cm-1": 113, "symmetry": "B2", "allowed_in": "Raman and infrared", "gruneisen_parameter": 1.8, "slope_cm-1_per_GPa": 1.7, "kinetic_energy_and_motion": "Ga 74%, Zr 26%"}, {"frequency_cm-1": 131, "symmetry": "A2", "allowed_in": "Raman", "gruneisen_parameter": 1.5, "slope_cm-1_per_GPa": 1.6, "kinetic_energy_and_motion": "Zr 57%, Ga 43%"}, {"frequency_cm-1": 133, "symmetry": "B1", "allowed_in": "Raman and infrared", "gruneisen_parameter": 1.7, "slope_cm-1_per_GPa": 1.9, "kinetic_energy_and_motion": "Ga 89%"}, {"frequency_cm-1": 135, "symmetry": "A1", "allowed_in": "Raman and infrared", "gruneisen_parameter": 1.9, "slope_cm-1_per_GPa": 2.1, "kinetic_energy_and_motion": "Ga 98%"}, {"frequency_cm-1": 139, "symmetry": "B2", "allowed_in": "Raman and infrared", "gruneisen_parameter": 1.6, "slope_cm-1_per_GPa": 1.9, "kinetic_energy_and_motion": "Ga 69%, Zr 31%"}, {"frequency_cm-1": 140, "symmetry": "B1", "allowed_in": "Raman and infrared", "gruneisen_parameter": 2.1, "slope_cm-1_per_GPa": 2.4, "kinetic_energy_and_motion": "Ga 65%, Zr 35%"}, {"frequency_cm-1": 144, "symmetry": "A2", "allowed_in": "Raman", "gruneisen_parameter": 1.5, "slope_cm-1_per_GPa": 1.8, "kinetic_energy_and_motion": "Ga 57%, Zr 43%"}, {"frequency_cm-1": 148, "symmetry": "B2", "allowed_in": "Raman and infrared", "gruneisen_parameter": 1.5, "slope_cm-1_per_GPa": 1.8, "kinetic_energy_and_motion": "Zr 55%, Ga 45%"}, {"frequency_cm-1": 163, "symmetry": "A2", "allowed_in": "Raman", "gruneisen_parameter": 1.6, "slope_cm-1_per_GPa": 2.1, "kinetic_energy_and_motion": "Zr 56%, Ga 44%"}, {"frequency_cm-1": 164, "symmetry": "B1", "allowed_in": "Raman and infrared", "gruneisen_parameter": 1.8, "slope_cm-1_per_GPa": 2.5, "kinetic_energy_and_motion": "Zr 55%, Ga 45%"}, {"frequency_cm-1": 170, "symmetry": "A1", "allowed_in": "Raman and infrared", "gruneisen_parameter": 1.91, "slope_cm-1_per_GPa": 2.7, "kinetic_energy_and_motion": "Ga 70%, Zr 30%"}, {"frequency_cm-1": 173, "symmetry": "B2", "allowed_in": "Raman and infrared", "gruneisen_parameter": 1.96, "slope_cm-1_per_GPa": 2.8, "kinetic_energy_and_motion": "Zr 58%, Ga 42%"}, {"frequency_cm-1": 177, "symmetry": "A1", "allowed_in": "Raman and infrared", "gruneisen_parameter": 1.76, "slope_cm-1_per_GPa": 2.6, "kinetic_energy_and_motion": "Zr 94%"}, {"frequency_cm-1": 180, "symmetry": "A1", "allowed_in": "Raman and infrared", "gruneisen_parameter": 1.73, "slope_cm-1_per_GPa": 2.6, "kinetic_energy_and_motion": "Ga 64%, Zr 36%"}, {"frequency_cm-1": 190, "symmetry": "B2", "allowed_in": "Raman and infrared", "gruneisen_parameter": 1.92, "slope_cm-1_per_GPa": 3.0, "kinetic_energy_and_motion": "Ga 75%, Zr 25%"}, {"frequency_cm-1": 194, "symmetry": "B1", "allowed_in": "Raman and infrared", "gruneisen_parameter": 1.8, "slope_cm-1_per_GPa": 2.9, "kinetic_energy_and_motion": "Ga 68%, Zr 32%"}, {"frequency_cm-1": 202, "symmetry": "B1", "allowed_in": "Raman and infrared", "gruneisen_parameter": 1.78, "slope_cm-1_per_GPa": 3.0, "kinetic_energy_and_motion": "Zr 55%, Ga 45%"}, {"frequency_cm-1": 206, "symmetry": "A2", "allowed_in": "Raman", "gruneisen_parameter": 1.79, "slope_cm-1_per_GPa": 3.0, "kinetic_energy_and_motion": "Zr 50%, Ga 50%"}, {"frequency_cm-1": 209, "symmetry": "A2", "allowed_in": "Raman", "gruneisen_parameter": 1.92, "slope_cm-1_per_GPa": 3.3, "kinetic_energy_and_motion": "Ga 63%, Zr 37%"}, {"frequency_cm-1": 225, "symmetry": "A1", "allowed_in": "Raman and infrared", "gruneisen_parameter": 1.8, "slope_cm-1_per_GPa": 3.3, "kinetic_energy_and_motion": "Ga 61%, Zr 39%"}, {"frequency_cm-1": 226, "symmetry": "A2", "allowed_in": "Raman", "gruneisen_parameter": 1.91, "slope_cm-1_per_GPa": 3.6, "kinetic_energy_and_motion": "Ga 74%, Zr 26%"}, {"frequency_cm-1": 227, "symmetry": "B2", "allowed_in": "Raman and infrared", "gruneisen_parameter": 1.77, "slope_cm-1_per_GPa": 3.3, "kinetic_energy_and_motion": "Ga 60%, Zr 40%"}, {"frequency_cm-1": 247, "symmetry": "B1", "allowed_in": "Raman and infrared", "gruneisen_parameter": 1.7, "slope_cm-1_per_GPa": 3.5, "kinetic_energy_and_motion": "Ga 76%, Zr 24%"}, {"frequency_cm-1": 247, "symmetry": "B2", "allowed_in": "Raman and infrared", "gruneisen_parameter": 1.79, "slope_cm-1_per_GPa": 3.6, "kinetic_energy_and_motion": "Ga 81%, Zr 19%"}], "bulk_modulus_GPa": 121, "percent_change_of_axes_for_1_percent_of_volume": {"a": 0.33, "b": 0.31, "c": 0.35}}, "ground_state": {"method": "r²SCAN", "program": "dft", "energy_above_hull_meV_per_atom": 0, "magnetic_order": "none"}, "notes_on_the_results": {"notes": ["If it's really a metal, free electrons largely hide the infrared lines.", "A separate calculation of its harmonic spectrum, by frozen waves, found no imaginary mode at its own wavevectors."]}, "run_times": {"this_property": ["r²SCAN relaxation in a fixed cell, 6 runs (10 atoms, 480 k-points): from 22 s (2 steps) to 57 s (3 steps) on 16 vCPUs (Intel Xeon), summing to 3.4 min.", "r²SCAN DFPT Γ-point phonons with their ground state, 3 runs (10 atoms, 480 k-points): 26 to 42 min each on 16 vCPUs (Intel Xeon), summing to 97 min.", "Together these used 27 vCPU-hours."]}}